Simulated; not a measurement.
{"formula": "HfTi5Ru4", "space_group": "P4/mmm", "property": "orbital make-up of the electronic states", "method": {"name": "r²SCAN, with Löwdin's projections of the states", "program": "our DFT code", "known_error": "In our tests on 61 crystals, our DFT code and VASP agreed within 0.05 eV on a centre and 1 point on a share nine times in ten, but another choice of orbitals often changes a share by 10 to 60% of itself, and typically moves a centre by 0.1 eV, or by 0.3 for an early metal's d and 0.7 for a metal's p."}, "notes": ["Our DFT code projects the states on free atoms' orbitals, made orthogonal by Löwdin's method, and our own script averages over energy, so counts and shares are approximate.", "A shell's centre is the mean energy of the middle 80% of its filled states, over all its element's atoms, and its marks are the means around their 10% and 90% points. Its count includes its share of the bonds, so a formally empty shell has one too.", "Energies are from the Fermi level, and states are counted down to −12 eV, or −17 for Hf 5d and Ti 3d. A shell may have gaps between its marks, so its centre is a mean and needn't be a level. Weight in a distant band can pull a mark far out, and the centre too.", "Densities of states are of both spins, and are converged to about 5%, except beside narrow peaks and in dips. Those at the Fermi level are averaged over about 0.1 eV, so beside a steep edge they take in its tail.", "The rest of the states lies in shells that aren't named, such as most elements' outer s, or in no orbital, as between the atoms. Most metals' empty p shells aren't projected on, so their neighbours' counts and shares take in part of that weight.", "These states are calculated without spin–orbit coupling, which would split Hf 5d."], "structure": {"cell": {"a": 3.078, "c": 16.234}, "sites": [["Hf", "1a", 0, 0, 0], ["Ti", "1d", 0.5, 0.5, 0.5], ["Ti", "2h", 0.5, 0.5, 0.1243], ["Ti", "2h", 0.5, 0.5, 0.3114], ["Ru", "2g", 0, 0, 0.2168], ["Ru", "2g", 0, 0, 0.4058]], "relaxed_in": "r²SCAN", "starting_structure": "a calculated one from the Alexandria database"}, "values": {"filled_shells": {"Hf 5d": {"electrons_per_atom": 3.3, "centre_eV": -1.37, "lower_mark_eV": -3.3, "upper_mark_eV": -0.3}, "Ti 3d": {"electrons_per_atom": 2.8, "centre_eV": -2.31, "lower_mark_eV": -4.3, "upper_mark_eV": -0.5}, "Ru 4d": {"electrons_per_atom": 7.4, "centre_eV": -2.93, "lower_mark_eV": -4.4, "upper_mark_eV": -1.5}}, "states_at_the_fermi_level_per_eV_per_atom": 0.45, "mean_states_per_eV_per_atom_in_ranges_from_the_fermi_level": {"−1.5 to 0 eV": 0.75, "−0.3 to 0 eV": 0.58, "0 to 0.3 eV": 0.48, "0 to 1.5 eV": 1.09}, "shares_at_the_fermi_level_percent": {"Ti 3d": 55, "Hf 5d": 16, "Ru 4d": 12, "the rest": 17}, "states_at_the_fermi_level_per_eV_per_atom_of_its_element": {"Hf 5d": 0.72, "Ti 3d": 0.5, "Ru 4d": 0.13}}, "ground_state": {"method": "r²SCAN", "program": "our DFT code", "energy_above_hull_meV_per_atom": 37, "magnetic_order": "none"}, "notes_on_the_results": {"notes": ["Within 1.5 eV of the Fermi level the density of states, per eV and atom and averaged over about 0.1 eV, is highest (2.24) at +1.20 eV. Within 1.5 eV of the Fermi level it is lowest (0.38) at +0.10 eV."]}, "run_times": {"this_property": ["Our DFT code, r²SCAN single point with density of states (10 atoms, 432 k-points, 1,764-point k-mesh for the density of states): 30 s on 16 vCPUs (Intel Xeon)."]}}